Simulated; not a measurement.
{"formula": "K2CoNpO6", "space_group": "I4/mmm", "property": "Mössbauer parameters", "of": {"nucleus": "237Np"}, "method": {"name": "r²SCAN", "program": "dft", "known_error": "In our tests its isomer shifts missed 6 measured ones by 6 mm/s on average, of a range of 92."}, "notes": ["The parameters are for atoms at rest. They are calculated with harder PAW data than usual. Velocities are for the γ ray of 59.54 keV. They are calculated without the U, on the structure and in the magnetic order that r²SCAN+U gave. The coupling is eQVzz, for the ground level's tabulated quadrupole moment Q of +3886 mb (Stone, IAEA, INDC(NDS)-0833, 2021).", "The isomer shift is against NpAl₂, from the density at the nucleus by a straight line that is fitted to the measured shifts of 6 sites. So few sites, of which only one is in a metal, make the known error itself unsure. The one of Np(VI) was missed by 16 mm/s when it was left out of the fit. We haven't compared this nucleus's calculated couplings with measured ones.", "Spin–orbit coupling is left out, which can move the gradients at and beside Np. In our tests it moved some heavy elements' by next to nothing, and Bi's in Bi₂Se₃ by over half.", "The gradients are those of the magnetic state, whose order, uneven filling of the orbitals or slight distortion can give a site a gradient or an asymmetry that the structure's symmetry forbids.", "The remaining notes are on the crystal's structure and ground state.", "The ground state's moments on neptunium are the spins alone, without the orbital moments that spin–orbit coupling brings. The real moments on neptunium, and their order, may be quite different, or they may vanish.", "In our tests on oxides, the gap in r²SCAN with a U missed measured ones by 0.5 eV on average, and was about as often too wide as too narrow.", "r²SCAN+U can choose the wrong magnetic order, or give one to a crystal that really has none."], "caution": "The crystal's structure or ground state is in some doubt; see the notes after the results.", "structure": {"cell": {"a": 5.584, "c": 9.385}, "sites": [["K", "4d", 0, 0.5, 0.25], ["Co", "2a", 0, 0, 0], ["Np", "2b", 0, 0, 0.5], ["O", "4e", 0, 0, 0.303], ["O", "8h", 0.2251, 0.2251, 0]], "relaxed_in": "r²SCAN+U (U = 2.3 eV on Co and 1 eV on Np)", "starting_structure": "a calculated one from the Alexandria database"}, "values": {"sites": {"Np": {"isomer_shift_mm_per_s": -57, "quadrupole_coupling_mm_per_s": null}}}, "ground_state": {"method": "r²SCAN+U", "program": "dft", "energy_above_hull_meV_per_atom": 117, "magnetic_order": "antiferromagnetic"}, "notes_on_the_results": {"notes": ["At Np the calculation gives a quadrupole coupling eQVzz of +169.06 mm/s, from Vzz = +86.4 along c (towards a neighbouring O) and η = 0.01, with Vzz in 10²¹ V/m².", "No quadrupole coupling is given as a value, since the f shell may be partly filled, and this calculation can't be relied on for which of its orbitals are filled.", "No hyperfine field is given, since at Np it usually comes mostly from the 5f electrons' orbital moment, which needs spin–orbit coupling.", "The remaining notes are on the crystal's structure and ground state.", "The electrons with a U may settle in several states, and this is the lowest that a search found in this cell."]}, "run_times": {"this_property": ["r²SCAN single point (20 atoms, 32 k-points, spin-polarised): 61 s on 4 vCPUs (Intel Xeon).", "r²SCAN single point (20 atoms, 128 k-points, spin-polarised): 17 s on 16 vCPUs (AMD EPYC).", "r²SCAN single point with electric field gradients (20 atoms, 128 k-points, spin-polarised, 800 eV cutoff): 77 s on 16 vCPUs (Intel Xeon).", "Together these used 29 vCPU-minutes."]}}